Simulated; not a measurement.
{"formula": "La6PtS5", "space_group": "C2/m", "property": "electric field gradients and quadrupole couplings", "method": {"name": "r²SCAN+rVV10", "program": "dft", "known_error": "In our tests on 74 crystals, 83 quadrupole couplings of various elements lay typically 10% from the measured ones, and within 25% four times in five, though small ones can be far off."}, "notes": ["The gradients are for atoms at rest. Vzz is the tensor's principal value of largest size. A coupling is the size of eQVzz/h, for the isotope's tabulated quadrupole moment Q (Stone, IAEA, INDC(NDS)-0833, 2021). A site's number counts its element's sites in the structure's order.", "Spin–orbit coupling is left out, which can move the gradients at and beside Pt. In our tests it moved some heavy elements' by next to nothing, and Bi's in Bi₂Se₃ by over half."], "caution": "Some of these results are doubtful; see the notes after them.", "structure": {"cell": {"a": 7.247, "b": 12.512, "c": 7.229, "beta": 109.54}, "sites": [["La", "4i", 0.2512, 0, 0.7482], ["La", "8j", 0.2499, 0.3326, 0.7501], ["Pt", "2a", 0, 0, 0], ["S", "2d", 0, 0.5, 0.5], ["S", "4g", 0, 0.3338, 0], ["S", "4h", 0, 0.1683, 0.5]], "relaxed_in": "r²SCAN+rVV10", "starting_structure": "a calculated one from the Alexandria database"}, "values": {"sites": {"La1": {"Vzz_1e21_V_per_m2": -3.11, "asymmetry": 0.05, "Vzz_axis": "along its bonds to Pt and S", "isotope": "139La", "quadrupole_coupling_size_MHz": 15.5, "highest_NQR_line_MHz": 3.32}, "La2": {"Vzz_1e21_V_per_m2": -2.83, "asymmetry": 0.07, "Vzz_axis": "along its bonds to Pt and S", "isotope": "139La", "quadrupole_coupling_size_MHz": 14.1, "highest_NQR_line_MHz": 3.02}, "Pt": {"Vzz_1e21_V_per_m2": null}, "S1": {"Vzz_1e21_V_per_m2": -1.07, "asymmetry": 0.76, "isotope": "33S", "quadrupole_coupling_size_MHz": 1.8, "highest_NQR_line_MHz": 0.983}, "S2": {"Vzz_1e21_V_per_m2": 0.53, "asymmetry": 0.2, "isotope": "33S", "quadrupole_coupling_size_MHz": 0.888, "highest_NQR_line_MHz": 0.447}, "S3": {"Vzz_1e21_V_per_m2": -0.64, "asymmetry": 0.69, "isotope": "33S", "quadrupole_coupling_size_MHz": 1.07, "highest_NQR_line_MHz": 0.575}}}, "ground_state": {"method": "r²SCAN+rVV10", "program": "dft", "energy_above_hull_meV_per_atom": 21, "magnetic_order": "none"}, "notes_on_the_results": {"notes": ["In 10²¹ V/m², Vzz comes out as −4.23 (asymmetry 0.62) at Pt. That isn't given as a value, since it's what is left of large parts that cancel, on which our codes have disagreed.", "At S1, S2 and S3, a coarser mesh of k-points may change the gradient by up to a quarter, or by 0.04 × 10²¹ V/m² where it is small."]}, "run_times": {"this_property": ["r²SCAN+rVV10 single point with electric field gradients, 2 runs (12 atoms): 20 s (288 k-points) and 26 s (600 k-points) on 16 vCPUs (AMD EPYC)."]}}